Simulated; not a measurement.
{"formula": "Sc2MnAg", "space_group": "P4/mmm", "property": "orbital make-up of the electronic states", "method": {"name": "r²SCAN, with Löwdin's projections of the states", "program": "our DFT code", "known_error": "In our tests on 61 crystals, our DFT code and VASP agreed within 0.05 eV on a centre and 1 point on a share nine times in ten, but another choice of orbitals often changes a share by 10 to 60% of itself, and typically moves a centre by 0.1 eV, or by 0.3 for an early metal's d and 0.7 for a metal's p."}, "notes": ["Our DFT code projects the states on free atoms' orbitals, made orthogonal by Löwdin's method, and our own script averages over energy, so counts and shares are approximate.", "A shell's centre is the mean energy of the middle 80% of its filled states, over all its element's atoms, and its marks are the means around their 10% and 90% points. Its count includes its share of the bonds, so a formally empty shell has one too.", "Energies are from the Fermi level, and states are counted down to −12 eV, or −17 for Sc 3d. A shell may have gaps between its marks, so its centre is a mean and needn't be a level. Weight in a distant band can pull a mark far out, and the centre too.", "Densities of states are of both spins, and are converged to about 5%, except beside narrow peaks and in dips. Those at the Fermi level are averaged over about 0.1 eV, so beside a steep edge they take in its tail.", "The rest of the states lies in shells that aren't named, such as most elements' outer s, or in no orbital, as between the atoms. Most metals' empty p shells aren't projected on, so their neighbours' counts and shares take in part of that weight.", "The d shell of Sc is wide enough to take in part of the neighbours' states, so its weight in the filled states and at the Fermi level can be too high.", "The remaining notes are on the crystal's structure and ground state.", "r²SCAN can give a metal moments that are too large, or that the real one lacks, and can choose the wrong order."], "caution": "The crystal's structure or ground state is in some doubt; see the notes after the results.", "structure": {"cell": {"a": 3.451, "c": 6.593}, "sites": [["Sc", "2g", 0, 0, 0.2426], ["Mn", "1c", 0.5, 0.5, 0], ["Ag", "1d", 0.5, 0.5, 0.5]], "relaxed_in": "r²SCAN", "starting_structure": "a calculated one from the Alexandria database"}, "values": {"filled_shells": {"Sc 3d": {"electrons_per_atom": 1.9, "centre_eV": -1.49, "lower_mark_eV": -4.3, "upper_mark_eV": -0.2}, "Mn 3d": {"electrons_per_atom": 5.5, "centre_eV": -3.12, "lower_mark_eV": -3.7, "upper_mark_eV": -1.2}, "Ag 4d": {"electrons_per_atom": 9.7, "centre_eV": -5.34, "lower_mark_eV": -5.7, "upper_mark_eV": -4.7}}, "states_at_the_fermi_level_per_eV_per_atom": 0.88, "mean_states_per_eV_per_atom_in_ranges_from_the_fermi_level": {"−1.5 to 0 eV": 0.71, "−0.3 to 0 eV": 0.92, "0 to 0.3 eV": 1.07, "0 to 1.5 eV": 1.08}, "shares_at_the_fermi_level_percent": {"Sc 3d": 57, "Mn 3d": 15, "Ag 4d": 2, "the rest": 25}, "states_at_the_fermi_level_per_eV_per_atom_of_its_element": {"Sc 3d": 1.0, "Mn 3d": 0.54, "Ag 4d": 0.083}}, "ground_state": {"method": "r²SCAN", "program": "our DFT code", "energy_above_hull_meV_per_atom": 34, "magnetic_order": "ferromagnetic"}, "notes_on_the_results": {"notes": ["Within 1.5 eV of the Fermi level the density of states, per eV and atom and averaged over about 0.1 eV, is highest (1.36) at +0.30 eV. Within 1.5 eV of the Fermi level it is lowest (0.52) at the lower end of that range.", "The remaining notes are on the crystal's structure and ground state.", "The crystal's relaxation moved far from the starting structure."]}, "run_times": {"this_property": ["Our DFT code, r²SCAN single point with density of states (4 atoms, 600 k-points, 3,610-point k-mesh for the density of states, spin-polarised): 48 s on 4 vCPUs (AMD EPYC)."]}}